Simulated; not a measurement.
{"formula": "GdAg2O4", "space_group": "C2/c", "property": "electric field gradients and quadrupole couplings", "method": {"name": "r²SCAN", "program": "dft", "known_error": "In our tests on 74 crystals, none a known magnet or with a U, 83 quadrupole couplings lay typically 10% from the measured ones, but small ones can be far off, and in four salts with nearly degenerate d orbitals Fe's Mössbauer splittings were mostly 1.6 to 3 times too large."}, "notes": ["The gradients are for atoms at rest. Vzz is the tensor's principal value of largest size. A coupling is the size of eQVzz/h, for the isotope's tabulated quadrupole moment Q (Stone, IAEA, INDC(NDS)-0833, 2021). A site's number counts its element's sites in the structure's order.", "Spin–orbit coupling is left out, which can move the gradients at and beside Gd. In our tests it moved some heavy elements' by next to nothing, and Bi's in Bi₂Se₃ by over half.", "The gradient at Gd is less sure than the known error says: in our tests on three metals, Gd's was 0.4 to 1.6 times the measured one.", "The gradients are those of the magnetic state, whose order, uneven filling of the orbitals or slight distortion can give a site a gradient or an asymmetry that the structure's symmetry forbids. Where it makes a site's atoms differ, the largest is given. An NQR line leaves out the hyperfine field of that order, which would split it.", "The remaining notes are on the crystal's structure and ground state.", "r²SCAN can choose the wrong magnetic order, or give one to a crystal that really has none."], "caution": "Some of these results are doubtful; see the notes after them.", "structure": {"cell": {"a": 8.245, "b": 10.126, "c": 5.911, "beta": 133.16}, "sites": [["Ag", "4a", 0, 0, 0], ["Ag", "4c", 0.25, 0.25, 0], ["Gd", "4e", 0, 0.3753, 0.25], ["O", "8f", 0.1663, 0.1832, 0.2274], ["O", "8f", 0.1882, 0.4282, 0.0812]], "relaxed_in": "r²SCAN", "starting_structure": "a guess, made by putting other elements into another crystal's structure, and relaxing or resizing it with learned potentials"}, "values": {"sites": {"Ag1": {"Vzz_1e21_V_per_m2": -6.54, "asymmetry": 0.9}, "Ag2": {"Vzz_1e21_V_per_m2": -3.26, "asymmetry": 0.75}, "Gd": {"Vzz_1e21_V_per_m2": 2.37, "asymmetry": 0.05, "isotope": "155Gd", "quadrupole_coupling_size_MHz": 72.9, "highest_NQR_line_MHz": 36.5}, "O1": {"Vzz_1e21_V_per_m2": 9.62, "asymmetry": 0.96, "Vzz_axis": "towards a neighbouring Ag", "isotope": "17O", "quadrupole_coupling_size_MHz": 5.95, "highest_NQR_line_MHz": 1.59}, "O2": {"Vzz_1e21_V_per_m2": -9.74, "asymmetry": 0.92, "Vzz_axis": "at 89° to its shortest bond (to Ag)", "isotope": "17O", "quadrupole_coupling_size_MHz": 6.03, "highest_NQR_line_MHz": 1.62}}}, "ground_state": {"method": "r²SCAN", "program": "dft", "energy_above_hull_meV_per_atom": 0, "magnetic_order": "antiferromagnetic", "kind_of_order_is_decided_in_this_method": false}, "notes_on_the_results": {"notes": ["By Löwdin's projections, O1's p orbital along the axis of Vzz holds 1.51 electrons, and the two across it 1.73 each on average; O2's p orbital along the axis of Vzz holds 1.80 electrons, and the two across it 1.58 each on average. These counts move charge from anions to cations, so they compare only between sites with like neighbours, and to about 0.03 electron. In our tests such counts followed large changes of a gradient, but not always those of about 10%.", "Where the asymmetry is near 1, Vzz's sign and axis say little.", "The remaining notes are on the crystal's structure and ground state.", "The magnetic order is undecided, since the lowest states are too close to rank with confidence.", "The gap depends on the order: in r²SCAN and on the same k-points, another state, with a net moment of 7.0 μB per formula unit, has a gap that is 0.08 eV narrower.", "Without a U, the gap in r²SCAN of a compound with moments on an open d shell can be several times too narrow."]}, "run_times": {"this_property": ["r²SCAN single point with electric field gradients (28 atoms, 112 k-points, spin-polarised): 1.8 min on 16 vCPUs (AMD EPYC).", "r²SCAN single point (28 atoms, 112 k-points, spin-polarised): 2.0 min on 16 vCPUs (AMD EPYC).", "Together these used 60 vCPU-minutes."]}}